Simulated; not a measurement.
{"formula": "In6S7", "space_group": "P2_1/m", "property": "orbital make-up of the electronic states", "method": {"name": "r²SCAN, with Löwdin's projections of the states", "program": "our DFT code", "known_error": "In our tests on 61 crystals, our DFT code and VASP agreed within 0.05 eV on a centre and 1 point on a share nine times in ten, but another choice of orbitals often changes a share by 10 to 60% of itself, and typically moves a centre by 0.1 eV, or by 0.3 for an early metal's d and 0.7 for a metal's p."}, "notes": ["Our DFT code projects the states on free atoms' orbitals, made orthogonal by Löwdin's method, and our own script averages over energy, so counts and shares are approximate.", "A shell's centre is the mean energy of the middle 80% of its filled states, over all its element's atoms, and its marks are the means around their 10% and 90% points. Its count includes its share of the bonds, so a formally empty shell has one too.", "Energies are from the valence-band top, and states are counted down to −17 eV. A shell may have gaps between its marks, so its centre is a mean and needn't be a level. Weight in a distant band can pull a mark far out, and the centre too.", "The shares of the highest filled and the lowest empty state are means over any states that are degenerate with them. Those within 0.3 eV can differ, since a flatter band nearby can outweigh that state.", "The rest of the states lies in shells that aren't named, such as most elements' outer s, or in no orbital, as between the atoms.", "These states are calculated without spin–orbit coupling, which would split In 5p."], "caution": "The crystal's structure or ground state is in some doubt; see the notes after the results.", "structure": {"cell": {"a": 9.168, "b": 3.906, "c": 17.388, "beta": 101.98}, "sites": [["In", "2e", 0.0238, 0.25, 0.1035], ["In", "2e", 0.0711, 0.25, 0.6238], ["In", "2e", 0.327, 0.25, 0.969], ["In", "2e", 0.4718, 0.25, 0.7769], ["In", "2e", 0.6442, 0.25, 0.4531], ["In", "2e", 0.8172, 0.25, 0.6875], ["S", "2e", 0.1163, 0.25, 0.8485], ["S", "2e", 0.1671, 0.25, 0.4971], ["S", "2e", 0.2381, 0.25, 0.2285], ["S", "2e", 0.5371, 0.25, 0.0894], ["S", "2e", 0.5583, 0.25, 0.5898], ["S", "2e", 0.7511, 0.25, 0.324], ["S", "2e", 0.8314, 0.25, 0.9675]], "relaxed_in": "r²SCAN", "starting_structure": "a measured one from the Crystallography Open Database"}, "values": {"filled_shells": {"In 5s": {"electrons_per_atom": 1.1, "centre_eV": -5.36, "lower_mark_eV": -10.5, "upper_mark_eV": -1.3}, "In 5p": {"electrons_per_atom": 1.4, "centre_eV": null, "lower_mark_eV": null, "upper_mark_eV": -2.1}, "S 3p": {"electrons_per_atom": 4.6, "centre_eV": -3.28, "lower_mark_eV": -6.1, "upper_mark_eV": -1.6}}, "shares_within_0.3_eV_of_the_valence_band_top_percent": {"S 3p": 52, "In 5s": 32, "In 5p": 11, "the rest": 5}, "shares_within_0.3_eV_of_the_conduction_band_bottom_percent": {"In 5s": 44, "S 3p": 32, "In 5p": 17, "the rest": 8}, "shares_of_the_highest_filled_state_percent": {"S 3p": 54, "In 5s": 30, "In 5p": 12, "the rest": 4}, "shares_of_the_lowest_empty_state_percent": {"In 5s": 43, "S 3p": 29, "In 5p": 18, "the rest": 10}}, "ground_state": {"method": "r²SCAN", "program": "our DFT code", "energy_above_hull_meV_per_atom": 23, "magnetic_order": "none"}, "notes_on_the_results": {"notes": ["Part of In 5p lies far down, among the s bands, which pull its lower mark down to −13.6 eV, and can pull its centre too, which comes out at −6.14 eV, so neither is given as a value.", "The remaining notes are on the crystal's structure and ground state.", "In r²SCAN, a gap as narrow as this crystal's is often half the real one, or less."]}, "run_times": {"this_property": ["Our DFT code, r²SCAN single point with density of states (26 atoms, 96 k-points, 392-point k-mesh for the density of states): 2.0 min on 16 vCPUs (AMD EPYC)."]}}